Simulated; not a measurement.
{"formula": "MnFe3B4", "space_group": "Pmm2", "property": "magnetic moments under pressure", "method": {"name": "r²SCAN, from cells of slightly less and more volume with the shape and atoms relaxed, at 0 K", "program": "dft", "known_error": "In our tests of r²SCAN on three strongly magnetic metals, the net moment's fall with pressure was within 12% of the measured one in two of them, but three times too small in YFe₂, and in 29 crystals whose d ln m/d ln V was 1 or more, another meta-GGA found no magnetic order in half, and typically differed by a factor of two in the rest."}, "notes": ["The remaining notes are on the crystal's structure and ground state.", "r²SCAN puts the magnetic metals Cr, Fe and Co too low in energy beside many of their compounds, so one that has been made can seem unstable, most of all where that element is among its competing phases.", "r²SCAN can give a metal moments that are too large, or that the real one lacks, and can choose the wrong order."], "values": {"log_moment_slope_with_log_volume": 1.4, "hydrostatic_bulk_modulus_GPa": 235}, "structure": {"cell": {"a": 2.926, "b": 2.935, "c": 7.627}, "sites": [["Mn", "1a", 0, 0, 0], ["Fe", "1b", 0, 0.5, 0.4998], ["Fe", "1c", 0.5, 0, 0.2937], ["Fe", "1d", 0.5, 0.5, 0.7914], ["B", "1a", 0, 0, 0.7121], ["B", "1b", 0, 0.5, 0.2133], ["B", "1c", 0.5, 0, 0.5802], ["B", "1d", 0.5, 0.5, 0.0807]], "relaxed_in": "r²SCAN", "starting_structure": "a guess, made by putting other elements into another crystal's structure, and relaxing or resizing it with learned potentials"}, "ground_state": {"method": "r²SCAN", "program": "dft", "energy_above_hull_meV_per_atom": 2, "magnetic_order": "ferromagnetic"}, "notes_on_the_results": {"notes": ["With 2% less and more volume (steps of 0.02 in ln V), and the shape and atoms relaxed, in the same magnetic order, the pressure changes by +4.95 and −4.45 GPa, which is a bulk modulus of 235 GPa. Each 1% of volume changes a by 0.26%, b by 0.41% and c by 0.34%.", "The integral of the spin density's size, which is 1.19 μB per atom, changes by −2.75% when squeezed and by +2.84% when stretched, so d ln m/d ln V is 1.40. The net moment changes by −0.217 and +0.228 μB per formula unit."]}, "run_times": {"this_property": ["r²SCAN relaxation in a fixed cell, 6 runs (8 atoms, 1,300 k-points, spin-polarised): from 24 s (3 steps) to 30 s (4 steps) on 16 vCPUs (AMD EPYC), summing to 2.7 min."]}}